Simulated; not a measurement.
{"material": "amorphous SiO₂/largely crystalline HfO₂ with an oxide layer of 50% Nb and 50% P", "family": "dipole layers between amorphous silica and largely crystalline hafnia", "design": {"dopant": "P", "codopant": "Nb", "share": 50}, "added_cations_1e14_per_cm2": {"Nb": 3.63, "P": 3.63}, "method": "Learned potentials made this structure. NEP89 quenched the two films, and PET-MAD relaxed them, and then, with every mass set to 25 u, melted the middle of the stack at 5000 K, held it at 3200 K for 4.5 ps, cooled it to 1400 K in 9 ps and then to 100 K, and relaxed it. r²SCAN at 500 eV (PAW, Γ point, dipole correction) then relaxed it for up to 12 steps, towards 0.12 eV/Å. Atoms tagged 0 stayed where the potentials put them, and those tagged 2 moved as one body. The undoped stacks' and crystalline oxides' values were calculated beforehand in the DFT code, with the same PAW files. A threshold shift is the vacuum step of a blank, which is the same stack with a layer of HfO₂, less this stack's. In trials with P alone, no chain of bonds joined the silica to the hafnia in 3 of 16 cells. The shift of such a cell is that of two separate faces with the oxide between them, and not of a bonded gate stack.", "check_against_measurements": "This method missed its check: for six elements, differences between mean shifts were 0.32 V off, where 0.25 was allowed and predicting no change gives 0.44. That supports a large change's direction, and not its size. The other quantities are unchecked. No measured shift was compared for Nb. No measured shift was compared for P.", "limits": "There is no silicon channel, gate metal or fixed charge, and the layer was put at the interface by hand. The potentials have no explicit long-range electrostatics. PET-MAD's energies favour large dipoles more than r²SCAN's do, so it probably exaggerates differences between layers. The slab's free faces can set its gap. The melt's height is fixed by an assumed volume for each oxide, which the added thickness mostly repeats.", "note": "This is one small glass. Its step scatters from glass to glass by 0.6 to 1.2 V, depending on the layer, so only the mean of many is a prediction. A state's shares are as the DFT code divides it among the atoms, and another division would give other shares.", "zero_of_the_shifts": "The blank only adds HfO₂ to HfO₂, which should shift nothing, yet its vacuum step lies 0.26 ± 0.05 V from that of the stack with no layer, for an unknown cause. So the zero of these shifts is unsure by about that much, and those from the blank were mostly more negative than the measured ones.", "threshold_shift_of_all_cells_V": {"mean": -0.368, "standard_error": 0.099, "cells": 125, "mean_from_the_stack_with_no_layer": -0.098}, "r2SCAN": {"vacuum_step_hafnia_less_silica_eV": -2.647, "slab_gap_eV": 3.523, "highest_filled_state_shares": {"O": 0.95, "Si": 0.01, "Hf": 0.0, "P": 0.04, "Nb": 0.0}, "lowest_empty_state_shares": {"O": 0.32, "Si": 0.01, "Hf": 0.03, "P": 0.01, "Nb": 0.63}, "threshold_shift_V": 1.03, "largest_force_left_eV_per_angstrom": 0.088, "dopants": {"Nb": {"effective_coordination_number": 4.73, "oxygen_bond_angstrom": 1.919, "share_of_its_oxygens_on_Si": 0.16, "share_of_its_oxygens_on_Hf": 0.42}, "P": {"effective_coordination_number": 3.93, "oxygen_bond_angstrom": 1.531, "share_of_its_oxygens_on_Si": 0.19, "share_of_its_oxygens_on_Hf": 0.44}}, "Si_O_Si_bridges": 45, "oxygens_on_one_Si": 6, "O_O_bonds": 0}, "structure_from_the_learned_potentials": {"cell_angstrom": [10.5, 10.5, 30.0], "elements": "O O O O Si O Si O O O O O Si O O Si Si Si O Si Si O O O Si O Si O O Si O O O Si O O O O O Si Si O O Si O O O O O Si Si O O O O O O Si Si O Si O O O Si Si O O Si O O Si O O Hf Hf O O O O O O O O O Hf Hf O Hf O Hf Hf Hf Hf O O Hf O Hf O O O O O O O O Hf Hf O Hf Hf Hf O O O Hf O O O O O O Hf O Hf O O O O O O Hf Hf O O O Hf O O O O Hf Hf O O P O O O Nb O P P O O O Nb O O O O O Nb O P O O O O O Nb", "tags": "1011000011011110101110010000111011011111000100010111010000001110010100101121121211222112121112222122121112122222112222212112111112122121111222121111111111111111111111111111", "positions_angstrom": [[4.206, 7.782, 10.536], [8.443, 6.073, 7.772], [6.032, 4.217, 11.961], [6.638, 2.351, 10.2], [9.724, 2.888, 8.253], [2.887, 0.908, 7.957], [4.263, 3.494, 6.925], [10.034, 6.24, 5.762], [0.734, 8.802, 10.096], [1.752, 10.424, 11.761], [4.219, 4.968, 6.258], [9.815, 6.534, 10.302], [3.522, 1.787, 9.202], [4.158, 5.196, 10.431], [1.15, 7.722, 12.28], [7.697, 0.242, 5.783], [1.756, 1.54, 11.781], [8.454, 5.959, 6.138], [7.632, 10.387, 13.696], [0.71, 7.299, 10.771], [4.591, 4.953, 11.982], [3.634, 6.554, 8.12], [2.22, 6.694, 5.956], [0.364, 2.191, 11.329], [1.938, 1.7, 6.871], [7.77, 4.581, 5.548], [6.352, 8.117, 6.042], [4.83, 7.526, 5.898], [7.64, 4.93, 9.951], [6.073, 0.83, 10.431], [9.854, 0.919, 13.647], [3.028, 2.708, 6.169], [8.906, 8.791, 8.889], [8.986, 5.56, 9.246], [8.655, 2.882, 7.066], [9.196, 1.902, 9.411], [4.7, 6.393, 12.705], [3.527, 4.113, 12.872], [2.745, 2.074, 10.602], [9.334, 2.001, 11.017], [7.491, 9.409, 8.426], [9.236, 10.458, 5.339], [0.541, 7.594, 7.857], [1.815, 9.148, 12.788], [6.641, 9.567, 5.31], [3.904, 3.24, 8.518], [10.012, 4.357, 8.888], [6.85, 10.058, 9.781], [6.643, 8.289, 7.625], [3.49, 6.516, 9.746], [7.164, 3.716, 10.937], [3.383, 8.733, 12.905], [7.672, 0.173, 7.417], [9.553, 9.028, 12.758], [0.144, 10.117, 7.624], [0.609, 8.67, 5.455], [5.844, 3.1, 6.754], [0.024, 8.908, 8.705], [0.727, 7.261, 6.256], [7.322, 1.73, 5.23], [6.087, 10.131, 13.252], [1.851, 2.024, 13.352], [1.92, 6.436, 10.134], [1.306, 0.767, 5.699], [0.179, 10.134, 5.994], [4.529, 7.896, 12.152], [0.671, 2.4, 7.672], [5.886, 8.668, 12.612], [3.73, 6.478, 6.523], [7.495, 7.1, 5.496], [4.711, 0.808, 9.605], [7.357, 3.101, 6.137], [4.882, 8.97, 21.209], [2.531, 1.641, 20.561], [7.439, 7.085, 24.341], [1.195, 3.285, 20.583], [2.34, 8.656, 20.459], [8.587, 1.836, 24.769], [1.812, 5.23, 20.588], [8.913, 3.587, 22.956], [7.442, 1.509, 20.312], [10.301, 9.212, 21.03], [3.337, 5.332, 24.767], [0.939, 3.583, 22.763], [0.9, 8.835, 24.722], [1.583, 10.422, 20.874], [6.104, 3.778, 16.84], [8.588, 8.834, 24.769], [6.277, 3.472, 20.419], [6.188, 3.588, 22.757], [4.144, 8.357, 19.4], [3.383, 1.587, 18.51], [0.974, 7.078, 19.843], [7.44, 3.586, 24.343], [3.343, 8.839, 24.766], [6.147, 8.837, 24.71], [4.779, 8.838, 23.236], [0.347, 5.902, 18.218], [10.031, 8.836, 23.247], [3.342, 1.836, 24.765], [2.056, 5.022, 15.408], [3.658, 3.586, 22.948], [0.535, 8.517, 18.324], [5.674, 7.063, 19.787], [4.43, 10.476, 19.237], [3.663, 7.086, 22.956], [10.407, 1.475, 21.101], [4.778, 1.838, 23.236], [7.442, 0.084, 24.343], [0.898, 1.837, 24.724], [10.03, 1.837, 23.248], [2.192, 3.584, 24.346], [5.88, 0.166, 20.682], [9.616, 6.51, 20.487], [8.912, 7.089, 22.951], [6.142, 5.337, 24.713], [2.192, 7.086, 24.347], [6.189, 7.084, 22.755], [0.941, 7.089, 22.762], [4.724, 4.748, 20.869], [3.662, 0.088, 22.949], [2.921, 6.803, 18.893], [7.526, 9.265, 20.591], [2.197, 0.085, 24.348], [1.478, 9.866, 14.214], [7.496, 7.1, 20.763], [7.516, 5.098, 20.803], [4.453, 4.004, 15.655], [5.073, 1.901, 21.202], [0.895, 5.34, 24.715], [7.884, 6.905, 18.683], [8.585, 5.338, 24.766], [4.776, 5.335, 23.238], [3.531, 4.916, 19.297], [6.146, 1.839, 24.71], [5.145, 8.286, 17.548], [9.933, 3.673, 19.971], [8.986, 5.042, 19.013], [5.908, 1.739, 16.29], [8.915, 0.086, 22.957], [0.941, 0.085, 22.767], [6.19, 0.085, 22.756], [8.968, 0.182, 20.374], [10.026, 5.339, 23.242], [9.988, 4.301, 14.843], [4.94, 5.329, 17.9], [0.385, 9.969, 17.953], [2.276, 3.374, 18.772], [8.516, 3.223, 11.691], [1.876, 2.322, 15.773], [0.419, 5.557, 16.218], [3.767, 0.627, 16.669], [9.172, 3.399, 15.788], [4.794, 0.992, 15.57], [6.789, 5.752, 16.326], [1.493, 0.285, 18.722], [9.475, 4.215, 17.118], [6.194, 6.77, 17.726], [7.686, 3.387, 15.565], [9.539, 0.026, 18.483], [4.868, 2.919, 18.701], [0.532, 10.28, 16.489], [5.772, 0.666, 12.04], [3.036, 3.518, 14.623], [9.752, 2.001, 15.907], [8.99, 10.362, 12.917], [7.241, 3.928, 18.586], [4.141, 1.806, 14.464], [5.339, 10.262, 14.736], [8.701, 0.583, 11.54], [10.465, 7.068, 15.595], [0.819, 1.012, 14.943]]}, "structure_after_r2SCAN": {"cell_angstrom": [10.5, 10.5, 30.0], "elements": "O O O O Si O Si O O O O O Si O O Si Si Si O Si Si O O O Si O Si O O Si O O O Si O O O O O Si Si O O Si O O O O O Si Si O O O O O O Si Si O Si O O O Si Si O O Si O O Si O O Hf Hf O O O O O O O O O Hf Hf O Hf O Hf Hf Hf Hf O O Hf O Hf O O O O O O O O Hf Hf O Hf Hf Hf O O O Hf O O O O O O Hf O Hf O O O O O O Hf Hf O O O Hf O O O O Hf Hf O O P O O O Nb O P P O O O Nb O O O O O Nb O P O O O O O Nb", "tags": "1011000011011110101110010000111011011111000100010111010000001110010100101121121211222112121112222122121112122222112222212112111112122121111222121111111111111111111111111111", "positions_angstrom": [[4.298, 7.663, 10.47], [8.443, 6.073, 7.772], [6.127, 4.173, 11.967], [6.692, 2.31, 10.216], [9.724, 2.888, 8.253], [2.887, 0.908, 7.957], [4.263, 3.494, 6.925], [10.034, 6.24, 5.762], [0.769, 8.77, 10.077], [1.928, 10.342, 11.661], [4.219, 4.968, 6.258], [9.844, 6.52, 10.298], [3.556, 1.778, 9.178], [4.184, 5.096, 10.416], [1.334, 7.65, 12.208], [7.697, 0.242, 5.783], [1.855, 1.451, 11.73], [8.454, 5.959, 6.138], [7.786, 10.2, 13.596], [0.763, 7.257, 10.727], [4.66, 4.847, 11.95], [3.634, 6.554, 8.12], [2.22, 6.694, 5.956], [0.442, 2.081, 11.33], [1.938, 1.7, 6.871], [7.77, 4.581, 5.548], [6.352, 8.117, 6.042], [4.83, 7.526, 5.898], [7.68, 4.898, 9.962], [6.105, 0.8, 10.414], [10.033, 0.677, 13.593], [3.028, 2.708, 6.169], [8.909, 8.79, 8.893], [9.0, 5.563, 9.239], [8.655, 2.882, 7.066], [9.233, 1.884, 9.405], [4.731, 6.286, 12.682], [3.67, 3.918, 12.831], [2.819, 2.072, 10.594], [9.41, 1.941, 11.002], [7.491, 9.409, 8.426], [9.236, 10.458, 5.339], [0.541, 7.594, 7.857], [2.043, 9.053, 12.66], [6.641, 9.567, 5.31], [3.904, 3.24, 8.518], [10.012, 4.357, 8.888], [6.866, 10.02, 9.788], [6.643, 8.289, 7.625], [3.518, 6.42, 9.724], [7.248, 3.668, 10.94], [3.613, 8.697, 12.795], [7.672, 0.173, 7.417], [9.643, 8.856, 12.55], [0.144, 10.117, 7.624], [0.609, 8.67, 5.455], [5.844, 3.1, 6.754], [0.024, 8.908, 8.705], [0.727, 7.261, 6.256], [7.322, 1.73, 5.23], [6.258, 9.924, 13.113], [1.979, 1.865, 13.322], [1.945, 6.361, 10.084], [1.306, 0.767, 5.699], [0.179, 10.134, 5.994], [4.688, 7.767, 12.054], [0.671, 2.4, 7.672], [6.099, 8.48, 12.422], [3.73, 6.478, 6.523], [7.495, 7.1, 5.496], [4.756, 0.808, 9.569], [7.357, 3.101, 6.137], [5.256, 8.521, 21.026], [2.906, 1.202, 20.406], [7.843, 6.619, 24.156], [1.55, 2.838, 20.389], [2.718, 8.203, 20.282], [8.991, 1.369, 24.584], [2.168, 4.78, 20.416], [9.317, 3.12, 22.771], [7.814, 1.055, 20.142], [10.694, 8.747, 20.849], [3.74, 4.865, 24.581], [1.343, 3.116, 22.578], [1.304, 8.368, 24.536], [1.976, 9.965, 20.688], [6.411, 3.392, 16.663], [8.992, 8.367, 24.584], [6.644, 3.016, 20.224], [6.591, 3.121, 22.571], [4.514, 7.914, 19.202], [3.726, 1.176, 18.369], [1.336, 6.642, 19.648], [7.843, 3.119, 24.157], [3.746, 8.372, 24.58], [6.55, 8.37, 24.525], [5.182, 8.371, 23.05], [0.683, 5.476, 18.042], [10.434, 8.369, 23.062], [3.745, 1.369, 24.58], [2.323, 4.787, 15.277], [4.062, 3.119, 22.763], [0.943, 8.097, 18.12], [6.065, 6.661, 19.587], [4.792, 10.04, 19.054], [4.067, 6.62, 22.771], [10.787, 1.024, 20.941], [5.182, 1.371, 23.05], [7.846, -0.382, 24.157], [1.301, 1.37, 24.538], [10.434, 1.37, 23.063], [2.596, 3.118, 24.161], [6.253, -0.293, 20.487], [9.992, 6.044, 20.326], [9.315, 6.622, 22.766], [6.546, 4.87, 24.528], [2.596, 6.619, 24.161], [6.593, 6.618, 22.569], [1.345, 6.622, 22.577], [5.104, 4.322, 20.71], [4.066, -0.378, 22.764], [3.288, 6.354, 18.724], [7.908, 8.807, 20.456], [2.6, -0.381, 24.162], [1.7, 9.697, 14.108], [7.876, 6.656, 20.576], [7.884, 4.646, 20.607], [4.696, 3.654, 15.6], [5.451, 1.431, 21.024], [1.298, 4.873, 24.529], [8.274, 6.464, 18.503], [8.988, 4.872, 24.58], [5.179, 4.869, 23.052], [3.902, 4.477, 19.138], [6.55, 1.372, 24.524], [5.488, 7.861, 17.365], [10.304, 3.183, 19.726], [9.33, 4.59, 18.849], [6.132, 1.371, 16.142], [9.318, -0.381, 22.771], [1.344, -0.382, 22.581], [6.593, -0.382, 22.571], [9.336, -0.268, 20.238], [10.43, 4.872, 23.056], [10.295, 3.873, 14.646], [5.35, 4.933, 17.793], [0.72, 9.551, 17.792], [2.63, 2.94, 18.609], [8.599, 3.158, 11.689], [2.12, 2.052, 15.757], [0.649, 5.231, 16.036], [3.993, 0.246, 16.524], [9.418, 3.057, 15.606], [4.994, 0.659, 15.423], [7.094, 5.347, 16.117], [1.81, -0.12, 18.581], [9.654, 3.964, 16.884], [6.585, 6.379, 17.531], [7.947, 2.999, 15.316], [9.856, -0.477, 18.352], [5.197, 2.524, 18.58], [0.818, 9.941, 16.352], [5.854, 0.542, 12.016], [3.255, 3.242, 14.563], [9.988, 1.678, 15.913], [9.133, 10.194, 12.803], [7.586, 3.454, 18.402], [4.323, 1.494, 14.35], [5.517, 9.935, 14.601], [8.811, 0.503, 11.493], [10.615, 6.734, 15.467], [1.03, 0.789, 14.868]]}, "run_times": ["melt and quench of 2 cells with the learned potential PET-MAD, 64 runs (172 atoms): 2,159 to 6,848 s each on 4 vCPUs (AMD EPYC, Intel Xeon).", "r²SCAN relaxation, 127 runs (172 atoms): 137 to 785 s each on 16 vCPUs (AMD EPYC, Intel Xeon).", "HSE06 single point, 4 runs (172 atoms): 536 to 922 s each on 16 vCPUs (AMD EPYC, Intel Xeon)."]}